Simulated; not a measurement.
{"what": "The least recoil energy that knocks TiF off a surface, as in sputtering and in the ion step of plasma atomic layer etching", "surface": "bare TiN(100), then modified (added F: 1 in the cell, or 1.4 per nm²)", "kick": "It's given to the group TiF, led by its Ti, along the outward normal. All its atoms get the same velocity, whereas a real collision usually hits one. Of a recoil of the Ti alone, only 72% would be the motion of the group as a whole, so its threshold could be quite different.", "series": "Other records change the material, its ending, the modifier, its coverage, the kicked atoms or the angle.", "method": "Born–Oppenheimer molecular dynamics in plane-wave PAW DFT, with r²SCAN in VASP, a cutoff of 400 eV and no dipole correction. It has a shifted 2×2 mesh, Gaussian smearing of 0.2 eV, whose free energy it follows, and the PAW files F, N and Ti_pv.", "search": "The kicked atoms are given one common velocity, and the rest start still, at 0 K. Velocity Verlet moves them on VASP's forces, with no thermostat and a time step that keeps each move under about 0.1 Å. As bonds stretch, the electrons are solved again from spin-polarised starts, and a lower state is taken. A trial near the threshold then goes back to about where that state became the lower. The energy that it still gains is added to the outward motion of the kicked atoms and their ligands. A trial ends once the leading atom has turned back, or has come clear, with whatever it carries, by 2.5 Å more than the covalent radii's sum and at least 4 Å, or by 0.8 Å less once it's over the whole slab and pulled by under 0.2 eV/Å. One that does neither in 1.6 ps or 700 steps, or that nears the slab's next image, counts as not leaving. One that is clear counts as leaving if it has energy to spare. That is its kinetic energy along the normal, less the binding that remains and the numerical drift of the total energy, of which a hot molecule, or one with atoms that weren't kicked, is charged only its rise's share. The binding comes from the slab and the fragment calculated apart, each neutral and as it stands. Kicks are tried until one that takes it off and one that doesn't lie within 6%. That assumes that a stronger kick never does less, which can fail where the atom runs into others or can take them with it. Where that seemed likely, a weaker kick was tried too.", "limits": "This is one site and one direction, and counts only the first flight. What leaves is taken to be neutral, and the electrons stay in their lowest state that was found. Their total spin is free to change, which a real flight may be too quick for, and would then cost more. There are no vibrations, which would spread the threshold, and no spin–orbit coupling, which would lower it for a heavy open-shell atom. It isn't the ion energy at which sputtering begins, since an ion passes on only part of its energy, and that has to be turned outwards.", "check_against_measurements": "Three thresholds in r²SCAN were checked against electron-beam damage. A threshold's largest part is the energy to free an atom, which was checked by 24 elements' cohesive energies, without zero-point or spin–orbit terms. In r²SCAN those are a mean of 0.36 eV (6%) off, and the differences between elements 0.51 eV (25%), of which 94% have the right sign. The three thresholds meet the marks that were set beforehand, and those differences miss theirs, of 20%. Neither check has a surface of this sort, so it's unchecked.", "slab": "Ti₃₂FN₃₂, over 71 Å². The slab was cut from the bulk crystal, with 4 atomic layers. The lowest 2 are held at the bulk's places. The modified layer is the lowest, in r²SCAN+rVV10 in our DFT code, of those that learned potentials proposed after 5,711 trial structures. A plasma leaves a layer that is less ordered, and often thicker. Its lattice is r²SCAN+rVV10's, from our DFT code. Its free atoms were relaxed in r²SCAN in VASP, to a largest force of 0.04 eV/Å.", "threshold_in_r²SCAN": {"eV": 8.53, "between_eV": [8.305, 8.762], "found": "as the middle of those two kicks, to within 2.7%", "the_Ti_leaves_just_above_it_as": "TiF", "ratio_to_the_frozen_removal_energy": 1.03}, "the_kicked_atoms": {"about": "In r²SCAN, before the kick. Bonds are judged by distance, up to 1.25 times the covalent radii's sum, but none is counted between a compound's cations, and only one for an H on a non-metal. Bader's charges scatter by about 0.1 e between like atoms.", "kicked_mass_Da": 66.9, "depth_of_the_Ti_under_the_highest_atom_Å": 1.83, "bonds_to_the_rest_Å": {"Ti–N": [2.13, 2.13, 2.13, 2.13, 2.31]}, "bonds_within_the_group_Å": {"Ti–F": [1.83]}, "Bader_charges_e": {"the_kicked_Ti": 1.99, "the_whole_group": 1.3, "mean_of_the_atoms_that_hold_it": {"N": -1.71}}}, "frozen_removal_energy": {"about": "The energy to take the kicked atoms far away with every atom frozen, theirs and the slab's, as single points on the r²SCAN structure. The slab and the free atoms are each neutral, and each the lowest that a few starting spins led to. The other methods start from r²SCAN's electronic states, and only rVV10 has long-range dispersion. Nothing relaxes, so it's more than a desorption energy.", "eV": {"r²SCAN": 8.26, "r²SCAN+rVV10": 8.59, "PBEsol": 9.27, "RPBE": 7.5}, "the_methods": "agree that it costs energy", "spread_eV": 1.77, "spread_%_of_r²SCAN's": 21.4, "moments_in_r²SCAN_μB": {"free TiF": 3, "the slab that is left": 0.03}}, "trials_in_r²SCAN": [{"kick_eV": 8.305, "outcome": "the Ti turned back", "after_fs": 306, "steps_calculated": 116, "highest_rise_of_the_group's_centre_Å": 3.52, "gained_by_changes_of_spin_state_eV": 0.02, "drift_of_the_total_energy_%_of_the_kick": -0.5}, {"kick_eV": 8.762, "outcome": "TiF leaves", "after_fs": 172, "steps_calculated": 85, "highest_rise_of_the_group's_centre_Å": 3.73, "kinetic_energy_along_the_normal_eV": 0.27, "binding_that_remains_eV": 0.34, "spare_eV": 0.05, "drift_of_the_total_energy_%_of_the_kick": -1.5}, {"kick_eV": 9.244, "outcome": "TiF leaves", "after_fs": 156, "steps_calculated": 64, "highest_rise_of_the_group's_centre_Å": 4.01, "kinetic_energy_along_the_normal_eV": 0.73, "binding_that_remains_eV": 0.28, "spare_eV": 0.47, "gained_by_changes_of_spin_state_eV": 0.03, "drift_of_the_total_energy_%_of_the_kick": -0.2}, {"kick_eV": 11.86, "outcome": "TiF leaves", "after_fs": 106, "steps_calculated": 50, "highest_rise_of_the_group's_centre_Å": 4.24, "kinetic_energy_along_the_normal_eV": 3.39, "binding_that_remains_eV": 0.21, "spare_eV": 3.13, "gained_by_changes_of_spin_state_eV": 0.07, "drift_of_the_total_energy_%_of_the_kick": 0.4}], "the_slowest_flight_that_left": {"about": "In r²SCAN, after the kick of 8.762 eV. The rise, the kinetic energy and the pull are along the normal, for the centre of mass of the kicked atoms with any ligands that hung on them, less any that have broken away. Their moment is that within the PAW spheres, which hold only part of it.", "columns": ["fs", "rise_Å", "kinetic_energy_eV", "the_cell's_potential_energy_eV", "pull_back_eV_per_Å", "moment_μB"], "rows": [[10.25, 0.51, 8.03, 0.71, 2.79, 0.0], [22.0, 1.04, 6.09, 2.44, 4.43, 0.68], [35.47, 1.54, 3.82, 4.57, 4.02, 1.25], [51.57, 2.01, 2.22, 5.73, 2.67, 1.62], [74.03, 2.5, 1.31, 6.93, 1.31, 1.83], [104.9, 3.01, 0.63, 7.51, 0.8, 1.95], [149.82, 3.52, 0.34, 7.79, 0.42, 1.97]], "hardest_pull_eV_per_Å": 4.73, "at_a_rise_of_Å": 1.21, "as_TiF_comes_clear": {"angle_from_the_normal_deg": 5, "kinetic_energy_of_its_sideways_motion_eV": 0.0, "kinetic_energy_of_its_rotation_and_vibration_eV": 0.07, "kinetic_energy_of_the_slab_eV": 0.71, "largest_move_of_an_atom_of_the_slab_Å": 0.18}}, "tests_of_the_method": {"The frozen removal energy in r²SCAN on a shifted 4×4 mesh": {"eV": 8.26, "difference_eV": 0.0, "difference_%": 0.0}}, "structure": {"about": "In Å, with atoms counted from 0.", "cell": [[8.449, 0.0, 0.0], [0.0, 8.449, 0.0], [0.0, 0.0, 22.4]], "symbols": ["Ti", "Ti", "Ti", "Ti", "Ti", "Ti", "Ti", "Ti", "N", "N", "N", "N", "N", "N", "N", "N", "Ti", "Ti", "Ti", "Ti", "Ti", "Ti", "Ti", "Ti", "N", "N", "N", "N", "N", "N", "N", "N", "Ti", "Ti", "Ti", "Ti", "Ti", "Ti", "Ti", "Ti", "N", "N", "N", "N", "N", "N", "N", "N", "Ti", "Ti", "Ti", "Ti", "Ti", "Ti", "Ti", "Ti", "N", "N", "N", "N", "N", "N", "N", "N", "F"], "positions": [[2.112, 4.224, 2.0], [4.224, 6.336, 2.0], [2.112, 0.0, 2.0], [4.224, 2.112, 2.0], [6.336, 4.224, 2.0], [0.0, 6.336, 2.0], [6.336, 0.0, 2.0], [0.0, 2.112, 2.0], [4.224, 4.224, 2.0], [6.336, 6.336, 2.0], [4.224, 0.0, 2.0], [6.336, 2.112, 2.0], [0.0, 4.224, 2.0], [2.112, 6.336, 2.0], [0.0, 0.0, 2.0], [2.112, 2.112, 2.0], [4.224, 4.224, 4.112], [6.336, 6.336, 4.112], [4.224, 0.0, 4.112], [6.336, 2.112, 4.112], [0.0, 4.224, 4.112], [2.112, 6.336, 4.112], [0.0, 0.0, 4.112], [2.112, 2.112, 4.112], [6.336, 4.224, 4.112], [0.0, 6.336, 4.112], [6.336, 0.0, 4.112], [0.0, 2.112, 4.112], [2.112, 4.224, 4.112], [4.224, 6.336, 4.112], [2.112, 0.0, 4.112], [4.224, 2.112, 4.112], [6.336, 4.212, 6.295], [0.032, 6.337, 6.267], [6.336, 0.012, 6.295], [-0.012, 2.112, 6.295], [2.112, 4.257, 6.267], [4.192, 6.337, 6.267], [2.112, -0.032, 6.267], [4.236, 2.112, 6.295], [-0.001, 4.224, 6.263], [2.112, 6.337, 6.29], [-0.001, 0.001, 6.263], [2.112, 2.112, 6.272], [4.225, 4.224, 6.263], [6.337, 6.337, 6.272], [4.225, 0.001, 6.263], [6.337, 2.112, 6.264], [0.005, 4.23, 8.299], [2.112, 6.337, 8.595], [0.005, -0.005, 8.299], [2.112, 2.112, 8.288], [4.219, 4.23, 8.299], [6.337, 6.337, 8.288], [4.219, -0.005, 8.299], [6.337, 2.112, 8.312], [2.112, 4.212, 8.408], [4.237, 6.337, 8.408], [2.112, 0.012, 8.408], [4.219, 2.112, 8.452], [6.337, 4.23, 8.452], [-0.012, 6.337, 8.408], [6.337, -0.005, 8.452], [0.005, 2.112, 8.452], [2.112, 6.337, 10.427]], "held_atoms": [0, 1, 2, 3, 4, 5, 6, 7, 8, 9, 10, 11, 12, 13, 14, 15, 16, 17, 18, 19, 20, 21, 22, 23, 24, 25, 26, 27, 28, 29, 30, 31], "kicked_atoms": [49, 64], "direction_of_the_kick": [0, 0, 1], "moves_of_over_0.2_Å_by_the_end_of_the_trial_at_8.762_eV": {"Ti 49": [0.05, 0.03, 3.73], "F 64": [-0.01, -0.01, 3.73]}}, "run_times": ["r²SCAN relaxation in VASP (65 atoms): 1,901 s on 32 vCPUs (AMD EPYC).", "single point in VASP (r²SCAN), 7 runs (63 to 65 atoms): 217 to 647 s each on 32 vCPUs (AMD EPYC, Intel Xeon).", "single points of a free atom or molecule in VASP, in several spin states (r²SCAN), 4 runs (2 atoms): 181 to 264 s each on 16 vCPUs (AMD EPYC).", "a leg of a r²SCAN trajectory in VASP, 15 runs (65 atoms): 1,788 to 8,320 s each on 32 vCPUs (AMD EPYC, Intel Xeon).", "single points in VASP (r²SCAN, r²SCAN+rVV10, PBEsol, RPBE), 2 runs (63 to 65 atoms): 289 to 400 s each on 32 vCPUs (AMD EPYC).", "single points of a free atom or molecule in VASP, in several spin states (r²SCAN, r²SCAN+rVV10, PBEsol, RPBE) (2 atoms): 503 s on 16 vCPUs (AMD EPYC).", "r²SCAN single point in VASP, with Bader's charges by critic2 (65 atoms): 169 s on 32 vCPUs (Intel Xeon)."]}